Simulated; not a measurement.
{"formula": "Zn2TeSe", "space_group": "Cm", "property": "point defect", "of": {"defect": "Se on Te's site", "site": ["Te", "2a", 0.6761, 0, 0.54]}, "method": {"name": "r²SCAN+rVV10 supercell at one k-point, searched from several starting structures in PBEsol, corrected for its size, and set against HSE06's band edges", "program": "VASP 6.6.1, with our DFT code for the band edges and the permittivity, and pydefect 0.10.1 for the correction", "known_error": "This sort of defect wasn't checked systematically, but donors' levels deeper than 0.1 eV were 0.4 eV from measured ones on average, and anion vacancies' 0.6 eV; formation energies were 0.5 eV off for Schottky and Frenkel pairs, nearly all in halides, and a like calculation of neutral oxygen vacancies was 0.8 eV off."}, "notes": ["Charges from +2 to −2 were calculated, in a supercell of 48 atoms whose images lie 11.0 Å apart. There, at one mean-value k-point, away from Γ, VASP relaxed 18 defect structures with PBEsol, and then, with r²SCAN+rVV10, the best at each charge that the defect held. A relaxation stops, often at its first step in the second functional, once it is predicted to gain under 4 meV more in the first or 8 meV in the second, and that gain is counted. One that runs out of steps may have up to 50 meV left. The size correction (after Kumagai and Oba) uses a static permittivity of 9.9 to 10.1 by axis. Of two sites it is on the one that is lowest at a charge of 0, by 0.00 eV in PBEsol. Its other charges were started only there, and on another site its levels may differ.", "An electron that might trap itself beside it wasn't sought. Only the nearest neighbours are listed, so longer bonds may be left out.", "The remaining notes are on the crystal's structure and ground state.", "The gap in r²SCAN+rVV10 is typically 20 to 30% too narrow, by our tests.", "With spin–orbit coupling a gap in r²SCAN+rVV10 is usually too narrow, so it needn't be nearer the real one than the gap without."], "caution": "Some of these results are doubtful; see the notes after them.", "structure": {"cell": {"a": 13.736, "b": 4.154, "c": 7.17, "beta": 100.22}, "sites": [["Zn", "2a", 0, 0, 0], ["Zn", "2a", 0.2363, 0, 0.7482], ["Zn", "2a", 0.4827, 0, 0.4668], ["Zn", "2a", 0.7463, 0, 0.2215], ["Te", "2a", 0.4301, 0, 0.8009], ["Te", "2a", 0.6761, 0, 0.54], ["Se", "2a", 0.1819, 0, 0.0543], ["Se", "2a", 0.9276, 0, 0.2906]], "relaxed_in": "r²SCAN+rVV10", "starting_structure": "a calculated one from the Alexandria database"}, "values": {"host_band_gap_eV": 2.1, "stable_charges": [0], "transition_levels": [], "formation_energy_with_fermi_level_at_valence_band_top_eV": {"0": 0.12}, "formation_energy_with_fermi_level_in_mid_gap_eV": 0.12, "growth_for_these_energies": {"favours_the_defect": "most", "chemical_potentials_from_elements_at_0_K_eV": {"Se": -1.66, "Te": -1.07}, "in_equilibrium_with": ["the phases into which the crystal would decompose, in its place", "solid ZnSe from the Materials Project", "solid ZnTe from the Materials Project"]}}, "ground_state": {"method": "r²SCAN+rVV10", "program": "our DFT code", "energy_above_hull_meV_per_atom": 18, "magnetic_order": "none"}, "notes_on_the_results": {"notes": ["Aligned by the mean electrostatic potential, HSE06's valence-band top lies 0.27 eV below r²SCAN+rVV10's, and its conduction-band bottom 0.24 eV above r²SCAN+rVV10's, whose gap is 1.59 eV with the supercell's settings. These values leave out spin–orbit coupling, which narrows the ground state's gap by 0.17 eV. Unless it is said below, a deep level stays put while those edges move, so its depth changes by that edge's shift.", "The defect is neutral at every Fermi level, with no level in the gap.", "At a charge of 0, it has 4 Zn at 2.47 to 2.51 Å, where Te had 4 Zn at 2.61 to 2.63 Å.", "These energies put the crystal 18 meV per atom above its competing phases of other formulas, which is within the functional's error, so it is taken as level with them, which narrows the chemical potentials' range or fixes them.", "With the Fermi level at the valence-band top, the formation energy is 2.47 eV at a charge of +2. By these runs that charge is never stable, and in a larger cell the defect may not keep it.", "Another form of this crystal is 4 meV per atom lower, so this one may be unstable to a distortion that this supercell can't hold."]}, "run_times": {"this_property": ["Our DFT code, r²SCAN single point, 2 runs (8 atoms): 9 s (60 k-points) and 20 s (192 k-points) on 4 vCPUs (AMD EPYC).", "Our DFT code, r²SCAN single point with band energies, 4 runs (8 atoms): from 11 s (60 k-points, bands at 15 k-points) to 27 s (60 k-points, bands at 108 k-points) on 4 vCPUs (AMD EPYC), summing to 63 s.", "Our DFT code, HSE06 single point with band energies (8 atoms, 64 k-points, bands at 1 k-point): 72 s on 16 vCPUs (AMD EPYC).", "Our DFT code, r²SCAN DFPT Γ-point phonons, permittivity and Born charges with their ground state (8 atoms, 80 k-points, 480-point k-mesh for the density and further k-points of its own for the field's response): 2.2 min on 16 vCPUs (AMD EPYC).", "pydefect, finite-size charge corrections, 14 runs: 2 to 3 s each on 4 vCPUs, summing to 31 s.", "Its runs, timed or not, include those on the perfect crystal, and any on an element, but not those behind its hull of competing phases."]}}